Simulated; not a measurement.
{"formula": "Sc4C2O", "space_group": "R-3m", "property": "relaxed structure and formation energy", "method": {"name": "r²SCAN", "program": "dft", "known_error": "On alloys and other crystals with few anions or none in our tests, it missed measured formation enthalpies by 0.05 eV per atom and volumes by 1.5% on average. Its competing phases and elements may have used any of our builds. Put on one zero, their energies agreed within 0.13 meV per atom in nine of ten, but about one magnetic run in fifty ended in another state."}, "notes": ["A learned potential took the relaxation's first steps, and DFT finished it. No distortion of lower symmetry was looked for, except any that an order of spins or orbitals brings, so the crystal may be unstable against one.", "The hull is built from a list of measured and predicted phases of these elements, in the same method. Most of those were relaxed by a learned potential and then loosely by DFT, which in a few left the potential's cell as it was.", "In our tests the cohesive energies of 22 transition metals missed by 0.4 eV per atom on average, and a compound carries its elements' errors in proportion.", "The states at the Fermi level are averaged over about 0.1 eV.", "A label such as Sc1 counts that element's sites, in the structure's order.", "The formation energy is relative to hcp Sc (ferromagnetic in r²SCAN, unlike the real metal; the moments lower that metal by about 40 meV per Sc atom), graphite and O₂ molecules.", "Our list of phases has no other structure of this formula, so none was compared."], "caution": "Some of these results are doubtful; see the notes after them.", "values": {"formation_energy_eV_per_atom": -1.451, "energy_above_hull_meV_per_atom": 24, "cohesive_energy_eV_per_atom": 6.33, "band_gap_eV": 0.0, "states_at_fermi_level_per_eV_per_atom": 0.32, "unenhanced_sommerfeld_coefficient_mJ_per_K2_per_mol_of_atoms": 0.75, "density_g_per_cm3": 3.59, "volume_Å3_per_atom": 14.54, "magnetic_order": "none", "dimensions_of_bonding": 3, "is_polar": false, "nearest_neighbours_Å": {"Sc–C": 2.23, "Sc–O": 2.32}, "neighbours": {"Sc1": "3 C at 2.23 Å and 9 Sc (3 at 3.12 and 6 at 3.27 Å)", "Sc2": "3 C at 2.30 Å and 3 O at 2.32 Å [ScC₃O₃ octahedron]", "C": "6 Sc (3 at 2.23 and 3 at 2.30 Å)", "O": "6 Sc at 2.32 Å"}, "lowest_mixture_of_other_formulas": [{"formula": "Sc2CO", "space_group": "I4_1/amd", "share_of_atoms": 0.571, "formation_energy_eV_per_atom": -2.146, "structure_is_from": "our own calculations"}, {"formula": "Sc2C", "space_group": "R-3m", "share_of_atoms": 0.429, "formation_energy_eV_per_atom": -0.579, "structure_is_by_analogy": true}], "energy_above_that_mixture_meV_per_atom": 24}, "structure": {"cell": {"a": 3.275, "c": 32.871}, "sites": [["Sc", "6c", 0, 0, 0.1164], ["Sc", "6c", 0, 0, 0.2926], ["C", "6c", 0, 0, 0.4138], ["O", "3a", 0, 0, 0]], "relaxed_in": "r²SCAN", "before_relaxation": {"source": "a calculated one from the Alexandria database", "space_group": "R-3m", "cell": {"a": 3.285, "c": 32.955}, "sites": [["Sc", "6c", 0, 0, 0.1167], ["Sc", "6c", 0, 0, 0.2924], ["C", "6c", 0, 0, 0.4142], ["O", "3a", 0, 0, 0]]}}, "notes_on_the_results": {"notes": ["In a separate calculation of its elastic constants at 0 K, a strain lowered the structure's energy, so it came out mechanically unstable. These values are for it undistorted.", "Through its 3 C, Sc1 shares edges with 3 Sc, and corners with 9 Sc (Sc–C–Sc 95 to 177°). Through its 3 C and 3 O, Sc2 shares edges with 12 Sc, and corners with 6 Sc (Sc–C/O–Sc 177 to 180°).", "The strongest bonds, judged by their lengths, form layers, but the longer bonds between those add up to enough for the network to count as three-dimensional. They wouldn't if all were about 0.1 Å longer, so calling it three-dimensional says little about how firmly the layers hold.", "The relaxed crystal is itself among the listed phases, one from Alexandria.", "No lower state came from starting with parallel or opposed spins."]}, "run_times": {"relaxation_and_ground_state": ["The learned potential PET-MAD, first guess at the structure, which DFT may not use (7 atoms): 18 s on 4 vCPUs (AMD EPYC).", "r²SCAN single point, 9 runs: from 6 s (7 atoms, 432 k-points, light settings) to 19 s (14 atoms, 196 k-points, spin-polarised, light settings) on 4 vCPUs (AMD EPYC), summing to 99 s.", "r²SCAN single point, 2 runs (14 atoms, 196 k-points, spin-polarised, light settings): 14 to 19 s each on 16 vCPUs (AMD EPYC).", "r²SCAN relaxation (7 atoms, 432 k-points, 5 steps): 12 s on 4 vCPUs (AMD EPYC).", "r²SCAN single point with band energies (7 atoms, 432 k-points, bands at 208 k-points): 12 s on 4 vCPUs (AMD EPYC).", "Together these used 18 vCPU-minutes."]}}